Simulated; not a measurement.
{"formula": "FeSi2", "space_group": "Cmce", "property": "lattice thermal conductivity", "of": {"temperature_K": 600}, "method": {"name": "the phonons' Boltzmann equation with three-phonon, four-phonon and isotope scattering, and wave-like tunnelling between branches, on forces from r²SCAN", "program": "The DFT code, phono3py 4.13 and FourPhonon 1.3, with our own scripts for the force constants", "known_error": "In our test of r²SCAN near 300 K on 44 crystals that are bonded in three dimensions, it lay typically 13% above single crystals' measured values and 50% above polycrystals', and one in ten was off by a factor of 2."}, "notes": ["The conductivity is a mean over directions, for the perfect lattice as it is at 0 K, whether or not that survives to this temperature.", "The force constants were fitted to the forces in 58 randomly displaced supercells, with Born charges found by perturbation theory with r²SCAN.", "The strongest bonds set the cubic forces' share, which says little of a loosely held atom.", "The carriers' medians are weighted by the heat that each mode carries, and that of the free path needn't be the product of the other two. These medians follow whichever modes still carry the heat, so more scattering can raise them.", "Branches are counted from the lowest at each wavevector.", "The phonons' mesh has 250 wavevectors, and a listed mode's share of the heat is that of all its equivalent wavevectors together. The modes nearest Γ also stand for the longer waves that the mesh misses, so their shares, and those of the lowest frequencies, depend on the mesh.", "Tunnelling between branches is in the conductivity, and is left out of the shares of the heat and of the medians.", "The grains' walls are taken to scatter every phonon.", "An element's sites are numbered in the order in which the structure lists them.", "Wavevectors q are in the reciprocal axes of the conventional cell.", "The remaining notes are on the crystal's structure and ground state.", "In an intermetallic compound, boride, carbide or silicide of a transition metal, the gap in r²SCAN can be too wide as well as too narrow."], "structure": {"cell": {"a": 9.815, "b": 7.704, "c": 7.755}, "sites": [["Fe", "8d", 0.2168, 0, 0], ["Fe", "8f", 0, 0.1932, 0.1878], ["Si", "16g", 0.1267, 0.0444, 0.727], ["Si", "16g", 0.1282, 0.2265, 0.4506]], "relaxed_in": "r²SCAN", "starting_structure": "a measured one from the Crystallography Open Database"}, "values": {"conductivity_W_per_m_K": 13, "conductivity_by_axis_W_per_m_K": {"a": 13, "b": 13, "c": 13}, "isotopically_pure_conductivity_W_per_m_K": 13, "conductivity_in_100_nm_grains_W_per_m_K": 9.8, "frequency_below_which_heat_is_carried_in_100_nm_grains_cm-1": {"50%": 163, "90%": 328}, "percent_of_heat_by_the_lowest_three_branches_in_100_nm_grains": 50, "lattice_thermal_diffusivity_mm2_per_s": 4.0, "isochoric_heat_capacity_MJ_per_m3_K": 3.2, "heat_carriers": {"median_free_path_nm": 22, "median_speed_km_per_s": 4.7, "median_lifetime_ps": 4.4, "percent_of_heat_capacity_that_carries_half_the_heat": 1.9}, "frequency_below_which_heat_is_carried_cm-1": {"50%": 142, "90%": 310}, "percent_of_heat_by_frequency_cm-1": {"0 to 50": 7, "50 to 100": 24, "100 to 150": 24, "150 to 200": 17, "200 to 250": 9, "250 to 300": 9, "300 to 350": 6, "350 to 400": 3, "over 400": 2}, "percent_of_heat_by_branch": {"1": 18, "2": 19, "3": 22, "4": 5, "5": 5, "6": 2, "7 to 72": 29}, "modes_that_carry_the_most_heat": [{"branch": 3, "at": "q = (1/5, 1/5, 1/5)", "equivalent_wavevectors": 8, "frequency_cm-1": 119, "speed_km_per_s": 8.0, "lifetime_ps": 7.0, "percent_of_heat": 2.4}, {"branch": 3, "at": "q = (1/5, 1/5, 0)", "equivalent_wavevectors": 4, "frequency_cm-1": 95, "speed_km_per_s": 8.3, "lifetime_ps": 9.5, "percent_of_heat": 2.0}, {"branch": 3, "at": "q = (0, 1/5, 1/5)", "equivalent_wavevectors": 4, "frequency_cm-1": 108, "speed_km_per_s": 8.5, "lifetime_ps": 8.7, "percent_of_heat": 2.0}, {"branch": 3, "at": "q = (1/5, 0, 0)", "equivalent_wavevectors": 2, "frequency_cm-1": 57, "speed_km_per_s": 8.2, "lifetime_ps": 21, "percent_of_heat": 1.9}, {"branch": 3, "at": "q = (1/5, 0, 1/5)", "equivalent_wavevectors": 4, "frequency_cm-1": 93, "speed_km_per_s": 8.2, "lifetime_ps": 8.6, "percent_of_heat": 1.8}, {"branch": 3, "at": "q = (0, 0, 1/5)", "equivalent_wavevectors": 2, "frequency_cm-1": 76, "speed_km_per_s": 8.7, "lifetime_ps": 11, "percent_of_heat": 1.6}, {"branch": 3, "at": "q = (0, 1/5, 0)", "equivalent_wavevectors": 2, "frequency_cm-1": 77, "speed_km_per_s": 8.7, "lifetime_ps": 11, "percent_of_heat": 1.6}, {"branch": 2, "at": "q = (1/5, 0, 0)", "equivalent_wavevectors": 2, "frequency_cm-1": 36, "speed_km_per_s": 5.2, "lifetime_ps": 41, "percent_of_heat": 1.5}], "heat_capacity_weighted_anharmonic_linewidth_percent_of_frequency": 0.73, "cubic_forces_at_classical_thermal_displacements_percent_of_harmonic": 17, "four_phonon_percent_of_heat_carrying_phonons_scattering": 7, "tunnelling_percent_of_conductivity": 8}, "ground_state": {"method": "r²SCAN", "program": "dft", "energy_above_hull_meV_per_atom": 0, "magnetic_order": "none"}, "notes_on_the_results": {"notes": ["The conductivity would be 8% higher without four-phonon scattering, and unchanged in the relaxation-time approximation.", "Our own correction for the longest sound waves, which phono3py's mesh samples poorly, gives 10% of the conductivity.", "Tunnelling isn't calculated again for the mean values without four-phonon scattering, with one isotope of each element and in grains, but is held at 0.96 W/(m K).", "By the fitted force constants, the lowest optical mode at Γ is 190 cm⁻¹, with 60% of its kinetic energy on Fe (52% on Fe2) and 40% on Si (25% on Si2 and 15% on Si1); and the lowest mode of the waves that double the cell, at q = (0, 0, 1/2), is 108 cm⁻¹, moving the atoms mostly along a, with 52% of its kinetic energy on Si (27% on Si1 and 26% on Si2) and 48% on Fe (24% on Fe2 and 23% on Fe1).", "A separate calculation of its harmonic spectrum, by frozen waves, found no imaginary mode at its own wavevectors."]}, "run_times": {"this_property": ["Drawing of randomly displaced supercells: 3 s on 4 vCPUs (AMD EPYC).", "r²SCAN single point, 62 runs: from 15 s (72 atoms, 2×2×2 k-mesh) to 89 s (120 atoms, 18 k-points) on 16 vCPUs, summing to 31 min.", "r²SCAN DFPT permittivity and Born charges with their ground state (24 atoms, 72 k-points, further k-points of its own for the field's response): 58 s on 16 vCPUs (AMD EPYC).", "phono3py and FourPhonon, phonon Boltzmann transport with three-phonon scattering and randomly sampled four-phonon processes, after a fit of force constants to given forces (24 atoms, 250 three-phonon q-points): 3.0 min on 16 vCPUs (Intel Xeon).", "Together these used 9.3 vCPU-hours."]}}